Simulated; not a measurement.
{"material": "amorphous SiO₂/largely crystalline HfO₂ with an oxide layer of 50% La and 50% Mg", "family": "dipole layers between amorphous silica and largely crystalline hafnia", "design": {"dopant": "La", "codopant": "Mg", "share": 50}, "added_cations_1e14_per_cm2": {"La": 3.63, "Mg": 3.63}, "method": "Learned potentials made this structure. NEP89 quenched the two films, and PET-MAD relaxed them, and then, with every mass set to 25 u, melted the middle of the stack at 5000 K, held it at 3200 K for 4.5 ps, cooled it to 1400 K in 9 ps and then to 100 K, and relaxed it. r²SCAN at 500 eV (PAW, Γ point, dipole correction) then relaxed it for up to 12 steps, towards 0.12 eV/Å. Atoms tagged 0 stayed where the potentials put them, and those tagged 2 moved as one body. The undoped stacks' and crystalline oxides' values were calculated beforehand in the DFT code, with the same PAW files. A threshold shift is the vacuum step of a blank, which is the same stack with a layer of HfO₂, less this stack's.", "check_against_measurements": "This method missed its check: for six elements, differences between mean shifts were 0.32 V off, where 0.25 was allowed and predicting no change gives 0.44. That supports a large change's direction, and not its size. The other quantities are unchecked.", "limits": "There is no silicon channel, gate metal or fixed charge, and the layer was put at the interface by hand. The potentials have no explicit long-range electrostatics. PET-MAD's energies favour large dipoles more than r²SCAN's do, so it probably exaggerates differences between layers. The slab's free faces can set its gap. The melt's height is fixed by an assumed volume for each oxide, which the added thickness mostly repeats.", "note": "This is one small glass. Its step scatters from glass to glass by 0.6 to 1.2 V, depending on the layer, so only the mean of many is a prediction. A state's shares are as the DFT code divides it among the atoms, and another division would give other shares.", "zero_of_the_shifts": "The blank only adds HfO₂ to HfO₂, which should shift nothing, yet its vacuum step lies 0.26 ± 0.05 V from that of the stack with no layer, for an unknown cause. So the zero of these shifts is unsure by about that much, and those from the blank were mostly more negative than the measured ones.", "threshold_shift_of_all_cells_V": {"mean": -0.512, "standard_error": 0.077, "cells": 128, "mean_from_the_stack_with_no_layer": -0.247}, "r2SCAN": {"vacuum_step_hafnia_less_silica_eV": -0.808, "slab_gap_eV": 4.102, "highest_filled_state_shares": {"Si": 0.0, "O": 0.95, "Hf": 0.04, "La": 0.0, "Mg": 0.0}, "lowest_empty_state_shares": {"Si": 0.04, "O": 0.47, "Hf": 0.25, "La": 0.21, "Mg": 0.03}, "threshold_shift_V": -0.971, "largest_force_left_eV_per_angstrom": 0.117, "dopants": {"La": {"effective_coordination_number": 5.11, "oxygen_bond_angstrom": 2.392, "share_of_its_oxygens_on_Si": 0.68, "share_of_its_oxygens_on_Hf": 0.37}, "Mg": {"effective_coordination_number": 4.05, "oxygen_bond_angstrom": 1.999, "share_of_its_oxygens_on_Si": 0.69, "share_of_its_oxygens_on_Hf": 0.31}}, "Si_O_Si_bridges": 40, "oxygens_on_one_Si": 16, "O_O_bonds": 0}, "structure_from_the_learned_potentials": {"cell_angstrom": [10.5, 10.5, 29.0], "elements": "Si O O Si O O O O O O O O O O Si O O O O Si O Si O Si O O O Si O O Si O Si Si O O O O O Si O O Si Si Si Si Si O O O O O O Si Si O O O Si Si Si Si O O O O O O Si Si O O O O O Hf O O Hf Hf O O O Hf Hf O Hf O Hf O O Hf O O O O O O O O O O Hf Hf O Hf O Hf Hf Hf O O Hf O O O O O O O O Hf O O O O O O Hf O O Hf O Hf Hf O Hf O Hf Hf Hf O O O La O Mg La Mg O Mg O O O Mg O La O O O O La", "tags": "011000001100101101111111010100100110011011101011111001101100001100000110122221121212221222111222221221211121111121112211121121211222111122212122111111111111111111", "positions_angstrom": [[5.218, 5.362, 8.079], [5.595, 7.634, 18.709], [8.356, 3.762, 9.411], [4.324, 3.213, 6.19], [1.137, 1.319, 6.005], [6.629, 0.207, 6.208], [0.399, 10.289, 8.16], [4.559, 6.758, 7.52], [0.43, 4.39, 9.635], [2.151, 0.707, 12.665], [2.836, 3.386, 5.548], [2.194, 7.564, 6.736], [0.865, 8.12, 9.989], [7.838, 1.337, 8.325], [0.99, 2.901, 9.323], [8.998, 6.155, 10.186], [4.456, 1.588, 6.318], [9.219, 9.492, 10.006], [6.128, 6.854, 11.764], [8.236, 1.68, 12.412], [5.284, 5.443, 9.681], [4.398, 9.835, 9.518], [3.499, 0.306, 10.421], [4.135, 6.55, 15.836], [0.028, 6.51, 5.587], [0.125, 1.174, 15.745], [10.154, 7.907, 7.741], [0.842, 7.595, 11.535], [5.563, 3.87, 5.314], [4.366, 4.037, 7.612], [2.901, 1.408, 11.404], [4.326, 9.26, 6.367], [7.028, 4.199, 6.015], [9.438, 4.987, 9.213], [10.181, 8.504, 12.285], [3.38, 8.829, 8.732], [7.637, 2.713, 6.224], [5.393, 9.073, 10.546], [5.757, 6.645, 15.406], [1.472, 2.885, 6.284], [4.186, 5.042, 12.088], [7.587, 8.967, 12.042], [6.04, 8.474, 11.91], [0.607, 7.782, 6.417], [3.888, 3.653, 13.002], [0.201, 0.11, 6.538], [9.062, 9.496, 11.639], [6.696, 4.358, 11.749], [9.358, 0.413, 12.419], [3.086, 6.613, 14.597], [5.23, 8.859, 13.267], [1.792, 2.91, 7.876], [9.182, 0.542, 6.227], [5.597, 5.38, 11.27], [8.543, 2.164, 9.503], [9.522, 5.233, 7.637], [4.126, 2.294, 12.061], [1.953, 2.41, 10.541], [10.381, 8.952, 8.973], [7.81, 1.194, 6.723], [5.103, 0.162, 6.76], [3.623, 8.076, 7.306], [10.163, 1.95, 9.409], [7.804, 1.645, 10.844], [5.194, 0.178, 8.368], [0.514, 9.245, 5.703], [6.644, 5.122, 7.31], [0.252, 3.848, 5.811], [9.777, 5.136, 6.05], [7.125, 5.863, 15.911], [2.305, 3.911, 13.242], [8.309, 4.967, 5.328], [2.18, 9.997, 17.919], [5.467, 8.493, 21.862], [5.468, 5.774, 21.677], [1.97, 7.028, 23.259], [1.969, 5.775, 21.677], [2.35, 7.562, 18.973], [9.003, 5.659, 19.493], [5.465, 1.773, 23.251], [7.165, 9.919, 19.84], [3.715, 0.48, 23.615], [0.38, 9.767, 20.016], [7.216, 9.611, 22.148], [0.217, 4.366, 22.165], [1.964, 3.248, 21.869], [3.986, 8.64, 18.442], [7.214, 2.92, 23.685], [8.964, 1.773, 23.253], [8.967, 3.251, 21.872], [5.442, 2.608, 18.035], [0.346, 2.789, 17.236], [7.388, 4.523, 19.705], [7.216, 8.175, 23.681], [1.96, 0.524, 21.664], [8.971, 5.779, 21.683], [8.964, 0.526, 21.664], [1.969, 8.495, 21.861], [0.127, 6.66, 18.373], [0.215, 2.92, 23.686], [5.465, 0.522, 21.663], [4.73, 3.399, 14.307], [3.717, 4.363, 22.158], [2.022, 0.758, 19.588], [0.173, 4.709, 20.157], [7.415, 3.301, 18.076], [3.718, 8.176, 23.68], [1.813, 5.662, 19.516], [5.439, 0.984, 19.537], [9.204, 10.335, 16.308], [8.44, 7.51, 19.571], [2.449, 2.167, 17.196], [5.468, 7.027, 23.26], [5.047, 10.359, 17.896], [6.828, 4.405, 16.507], [3.746, 9.886, 20.064], [7.214, 0.478, 23.62], [3.72, 5.731, 23.632], [8.716, 1.632, 17.494], [1.617, 4.366, 17.965], [9.217, 9.699, 18.194], [3.718, 9.611, 22.144], [9.328, 4.246, 17.823], [3.517, 4.641, 19.812], [7.218, 5.732, 23.638], [0.282, 3.871, 15.523], [8.968, 8.498, 21.87], [0.28, 1.745, 19.154], [8.929, 0.718, 19.553], [5.467, 3.247, 21.866], [0.225, 5.732, 23.641], [1.964, 1.773, 23.252], [7.315, 1.904, 19.682], [3.64, 3.662, 18.045], [7.329, 8.414, 18.306], [7.909, 6.721, 17.1], [0.219, 9.613, 22.146], [0.212, 0.478, 23.621], [8.97, 7.03, 23.266], [0.61, 8.636, 18.313], [7.217, 4.365, 22.163], [3.933, 5.373, 16.919], [3.715, 2.921, 23.681], [0.222, 8.176, 23.679], [2.917, 9.18, 13.887], [8.257, 5.861, 14.728], [5.718, 9.13, 15.268], [10.206, 5.965, 16.13], [3.617, 0.679, 16.746], [4.395, 0.209, 15.034], [2.431, 5.892, 12.861], [7.41, 9.427, 16.234], [3.602, 1.959, 19.617], [2.338, 7.864, 12.147], [5.385, 1.628, 14.044], [0.043, 8.743, 16.322], [0.64, 2.367, 13.744], [9.153, 3.004, 12.715], [0.586, 6.097, 12.115], [4.01, 8.157, 16.36], [7.153, 1.32, 13.505], [8.637, 5.38, 12.324]]}, "structure_after_r2SCAN": {"cell_angstrom": [10.5, 10.5, 29.0], "elements": "Si O O Si O O O O O O O O O O Si O O O O Si O Si O Si O O O Si O O Si O Si Si O O O O O Si O O Si Si Si Si Si O O O O O O Si Si O O O Si Si Si Si O O O O O O Si Si O O O O O Hf O O Hf Hf O O O Hf Hf O Hf O Hf O O Hf O O O O O O O O O O Hf Hf O Hf O Hf Hf Hf O O Hf O O O O O O O O Hf O O O O O O Hf O O Hf O Hf Hf O Hf O Hf Hf Hf O O O La O Mg La Mg O Mg O O O Mg O La O O O O La", "tags": "011000001100101101111111010100100110011011101011111001101100001100000110122221121212221222111222221221211121111121112211121121211222111122212122111111111111111111", "positions_angstrom": [[5.218, 5.362, 8.079], [5.79, 8.162, 18.321], [8.37, 3.774, 9.41], [4.324, 3.213, 6.19], [1.137, 1.319, 6.005], [6.629, 0.207, 6.208], [0.399, 10.289, 8.16], [4.559, 6.758, 7.52], [0.436, 4.409, 9.642], [2.236, 0.897, 12.606], [2.836, 3.386, 5.548], [2.194, 7.564, 6.736], [0.882, 8.153, 9.975], [7.838, 1.337, 8.325], [0.996, 2.924, 9.314], [9.025, 6.212, 10.127], [4.456, 1.588, 6.318], [9.219, 9.519, 9.981], [6.309, 6.933, 11.705], [8.324, 1.742, 12.359], [5.346, 5.488, 9.66], [4.415, 9.828, 9.499], [3.605, 0.34, 10.444], [4.378, 6.959, 15.587], [0.028, 6.51, 5.587], [0.348, 1.637, 15.457], [10.154, 7.907, 7.741], [0.878, 7.699, 11.536], [5.563, 3.87, 5.314], [4.366, 4.037, 7.612], [3.022, 1.519, 11.34], [4.326, 9.26, 6.367], [7.028, 4.199, 6.015], [9.448, 4.999, 9.204], [10.181, 8.564, 12.267], [3.38, 8.829, 8.732], [7.637, 2.713, 6.224], [5.475, 9.023, 10.403], [5.972, 7.1, 15.091], [1.472, 2.885, 6.284], [4.296, 5.244, 12.025], [7.604, 9.137, 12.024], [6.097, 8.55, 11.82], [0.607, 7.782, 6.417], [4.008, 3.847, 12.9], [0.201, 0.11, 6.538], [9.094, 9.572, 11.608], [6.738, 4.4, 11.734], [9.456, 0.494, 12.366], [3.194, 6.871, 14.479], [5.219, 9.009, 13.081], [1.792, 2.91, 7.876], [9.182, 0.542, 6.227], [5.716, 5.482, 11.226], [8.548, 2.175, 9.492], [9.522, 5.233, 7.637], [4.238, 2.466, 11.952], [2.024, 2.482, 10.494], [10.381, 8.952, 8.973], [7.81, 1.194, 6.723], [5.103, 0.162, 6.76], [3.623, 8.076, 7.306], [10.178, 1.96, 9.445], [7.794, 1.639, 10.828], [5.194, 0.178, 8.368], [0.514, 9.245, 5.703], [6.644, 5.122, 7.31], [0.252, 3.848, 5.811], [9.777, 5.136, 6.05], [7.351, 6.346, 15.6], [2.45, 4.134, 13.115], [8.309, 4.967, 5.328], [2.406, 10.502, 17.43], [5.657, 9.096, 21.383], [5.659, 6.377, 21.198], [2.161, 7.632, 22.78], [2.16, 6.378, 21.198], [2.534, 8.113, 18.536], [9.162, 6.245, 18.991], [5.655, 2.376, 22.772], [7.357, 10.479, 19.374], [3.906, 1.083, 23.136], [0.591, 10.352, 19.521], [7.406, 10.214, 21.669], [0.408, 4.969, 21.686], [2.155, 3.852, 21.39], [4.189, 9.169, 18.048], [7.404, 3.524, 23.206], [9.154, 2.376, 22.774], [9.157, 3.855, 21.393], [5.639, 3.1, 17.587], [0.521, 3.319, 16.848], [7.575, 5.079, 19.226], [7.406, 8.778, 23.202], [2.151, 1.128, 21.185], [9.161, 6.383, 21.205], [9.154, 1.13, 21.186], [2.159, 9.098, 21.382], [0.324, 7.225, 17.889], [0.405, 3.523, 23.208], [5.656, 1.126, 21.184], [4.853, 3.567, 14.194], [3.907, 4.966, 21.679], [2.24, 1.347, 19.074], [0.346, 5.298, 19.666], [7.617, 3.812, 17.634], [3.909, 8.78, 23.201], [1.986, 6.221, 19.038], [5.668, 1.528, 19.09], [9.328, 10.815, 15.836], [8.68, 8.11, 19.164], [2.596, 2.597, 17.024], [5.658, 7.63, 22.781], [5.255, 10.873, 17.458], [7.052, 4.839, 16.016], [3.916, 10.463, 19.598], [7.404, 1.082, 23.141], [3.911, 6.335, 23.153], [8.846, 2.12, 17.038], [1.835, 4.939, 17.45], [9.426, 10.22, 17.711], [3.908, 10.215, 21.665], [9.535, 4.746, 17.376], [3.668, 5.181, 19.422], [7.408, 6.335, 23.159], [0.423, 4.316, 15.083], [9.158, 9.101, 21.391], [0.439, 2.315, 18.74], [9.135, 1.256, 19.078], [5.658, 3.851, 21.387], [0.415, 6.336, 23.162], [2.154, 2.376, 22.773], [7.529, 2.457, 19.254], [3.851, 4.139, 17.739], [7.516, 8.942, 17.903], [8.104, 7.122, 16.848], [0.409, 10.217, 21.667], [0.403, 1.082, 23.142], [9.16, 7.633, 22.787], [0.819, 9.202, 17.833], [7.407, 4.969, 21.684], [4.296, 5.851, 16.727], [3.905, 3.524, 23.202], [0.412, 8.779, 23.201], [2.914, 9.431, 13.874], [8.482, 6.436, 14.425], [5.878, 9.533, 14.927], [10.508, 6.45, 15.696], [3.834, 1.228, 16.345], [4.481, 0.518, 14.686], [2.569, 6.104, 12.781], [7.578, 9.808, 15.877], [3.849, 2.522, 19.276], [2.352, 8.046, 12.116], [5.504, 1.845, 13.708], [0.274, 9.267, 15.818], [0.762, 2.66, 13.434], [9.178, 3.106, 12.552], [0.657, 6.203, 12.132], [4.19, 8.576, 16.009], [7.331, 1.399, 13.55], [8.689, 5.482, 12.261]]}, "run_times": ["melt and quench of 2 cells with the learned potential PET-MAD, 64 runs (162 atoms): 2,331 to 4,431 s each on 4 vCPUs (AMD EPYC, Intel Xeon).", "r²SCAN relaxation, 128 runs (162 atoms): 132 to 919 s each on 16 vCPUs (AMD EPYC, Intel Xeon).", "HSE06 single point, 4 runs (162 atoms): 407 to 680 s each on 16 vCPUs (AMD EPYC, Intel Xeon)."]}